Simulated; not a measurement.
{"formula": "HgZn3S4", "space_group": "P-43m", "property": "Seebeck coefficient against doping and temperature", "of": {"carriers": "holes"}, "method": {"name": "Boltzmann equation at a constant relaxation time, on HSE06's bands with spin–orbit coupling, as our own script fitted them to its levels and r²SCAN's", "program": "The DFT code and BoltzTraP2 26.3.1", "known_error": "In our only tests with gaps over 1 eV in r²SCAN, on three oxides and TiCoSb, whose gaps reach 2.2 eV, it fell short of all 14 measured coefficients, typically by a third."}, "notes": ["BoltzTraP2 interpolated the bands from 112 k-points that symmetry leaves distinct, and misses further points near the edges by about 2 meV.", "Each mass is that of one parabolic band with as many holes and the same conductivity or Seebeck coefficient.", "While one sign of carrier conducts, the coefficient depends on how the relaxation time changes with energy, and not on its length. The second set of values has scattering in proportion to the density of states, which in doped crystals missed measurements by more, nearly always falling short, and sometimes had the wrong sign.", "Doping only moves the Fermi level in the static crystal's bands, which is crude at 10²¹ per cm³. Phonon drag and polarons are left out, and whether the crystal can be so doped or so heated isn't calculated.", "The remaining notes are on the crystal's structure and ground state.", "The gap in r²SCAN is typically 20 to 30% too narrow, by our tests."], "caution": "Some of these results are doubtful; see the notes after them.", "structure": {"cell": {"a": 5.52}, "sites": [["Hg", "1a", 0, 0, 0], ["Zn", "3c", 0, 0.5, 0.5], ["S", "4e", 0.2644, 0.2644, 0.2644]], "relaxed_in": "r²SCAN", "starting_structure": "a calculated one from the Alexandria database"}, "values": {"net_doping_per_cm3": [1e+18, 1e+19, 1e+20, 1e+21], "seebeck_coefficient_microvolt_per_K": {"300 K": [582, 386, 205, 72], "600 K": [692, 494, 300, 129], "900 K": [749, 551, 354, 170]}, "seebeck_coefficient_with_scattering_by_density_of_states_microvolt_per_K": {"300 K": [506, 310, 140, 48], "600 K": [622, 425, 236, 90], "900 K": [685, 487, 293, 122]}, "conductivity_over_relaxation_time_1e18_per_ohm_m_s": {"300 K": [0.029, 0.29, 2.9, 30], "600 K": [0.029, 0.29, 3.0, 30], "900 K": [0.03, 0.3, 3.0, 30]}, "fermi_level_below_the_valence_band_top_eV": {"300 K": [-0.1, -0.04, 0.03, 0.17], "600 K": [-0.27, -0.15, -0.02, 0.16], "900 K": [-0.46, -0.28, -0.1, 0.13]}, "conductivity_mass_in_electron_masses": {"300 K": [0.97, 0.97, 0.98, 0.93], "600 K": [0.96, 0.96, 0.95, 0.93], "900 K": [0.95, 0.95, 0.95, 0.94]}, "seebeck_mass_in_electron_masses": {"300 K": [2.0, 2.0, 2.2, 2.5], "600 K": [2.3, 2.3, 2.4, 2.5], "900 K": [2.4, 2.4, 2.4, 2.5]}, "highest_power_factor_over_relaxation_time_1e10_W_per_m_K2_s": {"300 K": 17, "600 K": 50, "900 K": 86}, "doping_at_that_power_factor_per_cm3": {"300 K": 5e+20, "600 K": 1e+21, "900 K": 1e+21}, "seebeck_coefficient_at_that_power_factor_microvolt_per_K": {"300 K": 103, "600 K": 129, "900 K": 170}, "gap_of_these_bands_eV": 2.36}, "ground_state": {"method": "r²SCAN", "program": "dft", "energy_above_hull_meV_per_atom": 25, "magnetic_order": "none"}, "notes_on_the_results": {"notes": ["The bands are r²SCAN's, corrected by a fit to HSE06's own levels at 44 k-points. Near the edges the fit misses a point that is left out of it by about 2 meV, on average.", "The bands have a gap of 2.36 eV, against a gap of 1.72 eV in r²SCAN with spin–orbit coupling.", "Within 0.3 eV of their top, the valence bands have maxima at Γ (one valley, shared by 2 bands) and at Γ (one valley, 0.09 eV lower).", "The highest power factor is sought among the dopings of 10¹⁷ to 10²¹ per cm³ that give the coefficient the carriers' own sign, and leave the Fermi level within 0.5 eV of the gap. At 600 and 900 K it is still rising at one of those limits."]}, "run_times": {"this_property": ["r²SCAN+SOC single point with band energies, 3 runs (8 atoms, 54 k-points): from 10 s (bands at 2 k-points) to 20 s (bands at 19 k-points) on 4 vCPUs (AMD EPYC), summing to 44 s.", "r²SCAN+SOC single point with band energies, 2 runs (8 atoms, 54 k-points): 12 s (bands at 62 k-points) and 15 s (bands at 59 k-points) on 16 vCPUs (AMD EPYC).", "Gaussian-process model of a hybrid's correction to the bands, 3 runs: 2 s each on 4 vCPUs (Intel Xeon), summing to 6 s.", "HSE06+SOC single point with band energies, 2 runs (8 atoms, 32 k-points, light settings): 72 s (bands at 17 k-points) and 96 s (bands at 21 k-points) on 16 vCPUs (AMD EPYC).", "BoltzTraP2, band interpolation and Boltzmann transport (8 atoms, 14 bands, 112 irreducible k-points): 8 s on 4 vCPUs (Intel Xeon).", "BoltzTraP2, band interpolation and search for valleys (8 atoms, 14 bands, 112 irreducible k-points): 7 s on 4 vCPUs (Intel Xeon).", "Together these used 56 vCPU-minutes."]}}